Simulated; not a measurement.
{"formula": "Fe2O3", "space_group": "Pbcn", "property": "infrared spectrum", "method": {"name": "PBEsol+U (U = 3.5 eV on Fe), from the harmonic vibrations at Γ and the Born charges", "program": "dft", "known_error": "In our tests of r²SCAN on 200 measured infrared and Raman lines of 41 crystals, half of the frequencies were within 1.6% and nine in ten within 7%, soft ones worst, but no intensity was compared with a measurement; none of those tests was in PBEsol+U."}, "notes": ["By symmetry, the optical modes are 7Ag + 8B1g + 7B2g + 8B3g, seen in Raman spectra alone; 7B1u + 6B2u + 7B3u, seen in infrared spectra alone; and 7Au, seen in neither.", "The lines are at their harmonic, transverse frequencies. Stability away from Γ wasn't calculated. Only some are described one by one, mostly the strongest. Intensities are areas, averaged over directions and for a mole of the formula as it's written. A relative one has the largest as 100, and is null where symmetry forbids the line. Brackets give the direction of the field that is absorbed. Only the main shares of the kinetic energy are given. A line with no motion named may still stretch bonds.", "The remaining notes are on the crystal's structure and ground state.", "A real form can lie above another if it is made at high pressure or temperature. DFT can also misrank two forms, as r²SCAN puts rutile above anatase, and hcp Co above bcc.", "In our tests on oxides, the gap in r²SCAN with a U missed measured ones by 0.5 eV on average, and was about as often too wide as too narrow.", "r²SCAN+U can choose the wrong magnetic order, or give one to a crystal that really has none."], "caution": "Some of these results are doubtful; see the notes after them.", "values": {"infrared_active_lines": 20, "strongest_line_cm-1": 292, "its_intensity_km_per_mol": 1351, "total_intensity_km_per_mol": 5851, "highest_polar_longitudinal_frequency_cm-1": 611, "lines": [{"frequency_cm-1": 122, "symmetry": "B3u (∥ a)", "relative_intensity": 3, "raman_active": false, "kinetic_energy": "Fe 75%, O 25%"}, {"frequency_cm-1": 239, "symmetry": "B1u (∥ c)", "relative_intensity": 17, "raman_active": false, "kinetic_energy": "Fe 61%, O 39%"}, {"frequency_cm-1": 263, "symmetry": "B1u (∥ c)", "relative_intensity": 40, "raman_active": false, "kinetic_energy": "O 78%, Fe 22%"}, {"frequency_cm-1": 272, "symmetry": "B3u (∥ a)", "relative_intensity": 90, "raman_active": false, "kinetic_energy": "O 64%, Fe 36%", "motion": "stretches Fe–O"}, {"frequency_cm-1": 292, "symmetry": "B2u (∥ b)", "relative_intensity": 100, "raman_active": false, "kinetic_energy": "O 71%, Fe 29%", "motion": "stretches Fe–O"}, {"frequency_cm-1": 293, "symmetry": "B3u (∥ a)", "relative_intensity": 20, "raman_active": false, "kinetic_energy": "O 86%", "motion": "stretches Fe–O"}, {"frequency_cm-1": 402, "symmetry": "B3u (∥ a)", "relative_intensity": 21, "raman_active": false, "kinetic_energy": "O 94%", "motion": "stretches Fe–O"}, {"frequency_cm-1": 437, "symmetry": "B1u (∥ c)", "relative_intensity": 34, "raman_active": false, "kinetic_energy": "O 90%", "motion": "stretches Fe–O"}, {"frequency_cm-1": 443, "symmetry": "B2u (∥ b)", "relative_intensity": 54, "raman_active": false, "kinetic_energy": "O 86%", "motion": "stretches Fe–O"}, {"frequency_cm-1": 635, "symmetry": "B1g", "relative_intensity": null, "raman_active": true, "kinetic_energy": "O 98%", "motion": "stretches Fe–O"}], "all_absorbing_lines_cm-1": [122, 131, 212, 232, 239, 263, 272, 292, 293, 346, 356, 402, 402, 437, 443, 460, 508, 529, 560, 561], "their_relative_intensities": [3, 1, 5, 3, 17, 40, 90, 100, 20, 7, 17, 1, 21, 34, 54, 0, 8, 0, 0, 11]}, "structure": {"cell": {"a": 7.423, "b": 5.07, "c": 5.242}, "sites": [["Fe", "8d", 0.113, 0.2479, 0.0274], ["O", "4c", 0, 0.9527, 0.25], ["O", "8d", 0.1538, 0.393, 0.4001]], "relaxed_in": "r²SCAN+U (U = 2.5 eV on Fe)", "starting_structure": "a calculated one from the Materials Project"}, "ground_state": {"method": "r²SCAN+U", "program": "dft", "energy_above_hull_meV_per_atom": 58, "magnetic_order": "antiferromagnetic"}, "notes_on_the_results": {"notes": ["Perturbation theory here doesn't take r²SCAN+U with spin, so the crystal was relaxed again in PBEsol+U, with a U of 3.5 eV on Fe. These results are for that crystal, and the structure that is given is the one from which it began. The new cell is 0.8% smaller, and its gap on the k-mesh is 1.53 eV.", "The second strongest line, at 272 cm⁻¹, is 90% as strong as the strongest, so a small error could make them change places.", "The Born charges, as means over directions and each element's atoms, are 4.03 for Fe and −2.69 for O.", "The remaining notes are on the crystal's structure and ground state.", "The crystal lies 58 meV per atom above another structure of this formula, a measured one (COD 2101167) in space group R-3c."]}, "run_times": {"this_property": ["PBEsol+U single point (20 atoms, 75 k-points, spin-polarised): 38 s on 4 vCPUs (Intel Xeon).", "PBEsol+U single point (20 atoms, 200 k-points, spin-polarised): 23 s on 16 vCPUs (Intel Xeon).", "PBEsol+U relaxation (20 atoms, 75 k-points, spin-polarised, 6 steps): 28 s on 16 vCPUs (AMD EPYC).", "PBEsol+U single point with band energies, 3 runs (20 atoms, 200 k-points, spin-polarised): from 21 s (bands at 64 k-points) to 68 s (bands at 135 k-points) on 16 vCPUs, summing to 2.1 min.", "PBEsol+U DFPT Γ-point phonons, permittivity and Born charges with their ground state (20 atoms, 90 k-points, 144-point k-mesh for the field's response in a reduced basis, spin-polarised): 24 min on 16 vCPUs (AMD EPYC).", "Together these used 7.2 vCPU-hours."]}}